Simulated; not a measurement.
{"formula": "CsUVBr6", "space_group": "P312", "property": "magnetic ordering temperature, exchange couplings and magnons", "method": {"name": "r²SCAN+U+rVV10 (U = 1 eV on V) fit to collinear orders' energies, with a classical Monte Carlo", "program": "The DFT code and UppASD 6.0.2", "known_error": "On oxides and fluorides with a U it was mostly too low, and came within a quarter of the measured ordering temperature for 7 of 9 in our first test but only 1 of 11 in a second, where it gave 0.1 to 2 times the measured one, and it was far too high for a ferromagnetic iodide."}, "notes": ["The couplings are from the energies of collinear orders, with the relaxed crystal held. 13 runs were made, in cells of up to 18 atoms. The k-meshes have 18 to 48 points.", "The Curie–Weiss temperature is much rougher than an ordering temperature, and can have the wrong sign where couplings compete.", "With the same couplings, quantum spins S would have mean-field and Curie–Weiss temperatures (S + 1)/S times as large as these classical ones.", "With a U the couplings and magnons may still be too strong. Classical spins order too low, which can hide that in the temperature.", "The remaining notes are on the crystal's structure and ground state.", "A partly filled 5f shell has several states in r²SCAN, and a calculation can end in one that is up to 0.1 eV per atom above the lowest, with another gap and another ranking of the magnetic orders.", "The ground state's moments on uranium are the spins alone, without the orbital moments that spin–orbit coupling brings. The real moments on uranium, and their order, may be quite different, or they may vanish.", "r²SCAN puts the filled 5f levels of uranium too high and the empty ones too low, so the real gap may be much wider than r²SCAN's, as it was by 1.5 to 2 eV in our tests of three dioxides.", "With spin–orbit coupling a gap in r²SCAN+U+rVV10 is usually too narrow, so it needn't be nearer the real one than the gap without.", "r²SCAN+U+rVV10 can choose the wrong magnetic order, or give one to a crystal that really has none."], "caution": "Some of these results are doubtful; see the notes after them.", "structure": {"cell": {"a": 7.129, "c": 8.099}, "sites": [["Cs", "1a", 0, 0, 0], ["U", "1d", "1/3", "2/3", 0.5], ["V", "1f", "2/3", "1/3", 0.5], ["Br", "6l", 0.3739, 0.0263, 0.3036]], "relaxed_in": "r²SCAN+U+rVV10 (U = 1 eV on V)", "starting_structure": "a calculated one from the Alexandria database"}, "values": {"curie_temperature_K": null}, "ground_state": {"method": "r²SCAN+U+rVV10", "program": "dft", "energy_above_hull_meV_per_atom": 88, "magnetic_order": "ferromagnetic"}, "notes_on_the_results": {"notes": ["The fit is too poor for any of the figures below to be given as a value. Such a misfit comes from couplings of more than two spins, from orbitals that are filled differently in different orders, or from longer couplings than could be fitted.", "They are fitted to E = −Σ J e·e over pairs of unit vectors, so a positive J favours parallel spins. There are 6 couplings, out to 8.2 Å, which take in those of longer bonds. Of the couplings, 4 are too small to tell from none, and taken as none. The fit misses the energies by 32 meV per spin, where those energies span 140 meV per spin. The spins are U 3.0 and V 3.0 μB, by the orders' net moments. Spin–orbit coupling is left out, and the functional describes the f moments of U badly, so what follows may be far from the truth.", "The chief couplings in meV, each with the first atom's number of such neighbours: U–U −66.1 (2 at 8.10 Å); V–V +71.4 (2 at 8.10 Å).", "All of one atom's couplings add up to: U −132, V +143 meV.", "Cooled in UppASD, the model ends in a spiral or canted state, 66 meV per spin below this order. That gain is 96.1% of the cooled state's energy. In that state the U–U pairs at 8.10 Å that are parallel in this order have a mean cosine of −1.00.", "In a classical Monte Carlo (UppASD) it is disordered even at a twenty-fifth of the 553 K of mean field, so no ordering temperature or magnons are given. Its couplings of over a twentieth of the strongest join the spins only into chains. The Curie–Weiss temperature is +21 K for these classical spins."]}, "run_times": {"this_property": ["r²SCAN+U+rVV10 single point, 11 runs (18 atoms, spin-polarised): from 41 s to 3.7 min (both of those: 18 k-points) on 16 vCPUs, summing to 16 min.", "r²SCAN+U+rVV10 single point, 2 runs (9 atoms, 48 k-points, spin-polarised): 30 to 33 s each on 4 vCPUs (AMD EPYC).", "UppASD, classical Heisenberg Monte Carlo temperature scan with the model's ground state (2 spins and 2 couplings per cell, supercells of some thousands of spins): 17 s on 16 vCPUs (Intel Xeon).", "Together these used 4.4 vCPU-hours."]}}